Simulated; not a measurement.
{"formula": "Na2SrLaF8", "space_group": "I-4m2", "property": "electric field gradients and quadrupole couplings", "method": {"name": "r²SCAN", "program": "dft", "known_error": "In our tests on 74 crystals, none a known magnet or with a U, 83 quadrupole couplings lay typically 10% from the measured ones, but small ones can be far off, and in four salts with nearly degenerate d orbitals Fe's Mössbauer splittings were mostly 1.6 to 3 times too large."}, "notes": ["The gradients are for atoms at rest. Vzz is the tensor's principal value of largest size. A coupling is the size of eQVzz/h, for the isotope's tabulated quadrupole moment Q (Stone, IAEA, INDC(NDS)-0833, 2021). A site's number counts its element's sites in the structure's order.", "The gradients are those of the magnetic state, whose order, uneven filling of the orbitals or slight distortion can give a site a gradient or an asymmetry that the structure's symmetry forbids. Where it makes a site's atoms differ, the largest is given. An NQR line leaves out the hyperfine field of that order, which would split it.", "The remaining notes are on the crystal's structure and ground state.", "r²SCAN can give a metal moments that are too large, or that the real one lacks, and can choose the wrong order."], "caution": "Some of these results are doubtful; see the notes after them.", "structure": {"cell": {"a": 5.596, "c": 11.547}, "sites": [["Na", "2a", 0, 0, 0], ["Na", "2c", 0, 0.5, 0.25], ["Sr", "2b", 0, 0, 0.5], ["La", "2d", 0, 0.5, 0.75], ["F", "16j", 0.2455, 0.251, 0.8725]], "relaxed_in": "r²SCAN", "starting_structure": "a calculated one from the Alexandria database"}, "values": {"sites": {"Na1": {"Vzz_1e21_V_per_m2": -0.23, "asymmetry": 0.0, "Vzz_axis": "along c", "isotope": "23Na", "quadrupole_coupling_size_MHz": 0.578, "highest_NQR_line_MHz": 0.289}, "Na2": {"Vzz_1e21_V_per_m2": -0.12, "asymmetry": 0.0, "Vzz_axis": "along c", "isotope": "23Na", "quadrupole_coupling_size_MHz": 0.304, "highest_NQR_line_MHz": 0.152}, "Sr": {"Vzz_1e21_V_per_m2": -1.11, "asymmetry": 0.0, "isotope": "87Sr", "quadrupole_coupling_size_MHz": 8.19, "highest_NQR_line_MHz": 1.36}, "La": {"Vzz_1e21_V_per_m2": -1.82, "asymmetry": 0.0, "isotope": "139La", "quadrupole_coupling_size_MHz": 9.04, "highest_NQR_line_MHz": 1.94}, "F": {"Vzz_1e21_V_per_m2": 5.01, "asymmetry": 0.22}}}, "ground_state": {"method": "r²SCAN", "program": "dft", "energy_above_hull_meV_per_atom": 94, "magnetic_order": "ferromagnetic", "kind_of_order_is_decided_in_this_method": false}, "notes_on_the_results": {"notes": ["At Sr, La and F, a coarser mesh of k-points may change the gradient by up to a quarter, or by 0.04 × 10²¹ V/m² where it is small.", "The remaining notes are on the crystal's structure and ground state.", "The magnetic order is undecided, since a rougher run with opposed spins, which are slight within the atomic spheres, ended near or below parallel spins and wasn't followed up.", "The ground state's Fermi level lies about 0.2 eV below a gap of about 7.4 eV, with 1 hole between them for every 12 atoms. The crystal's carriers and moments are those of holes in its anions' p bands. A functional without exact exchange spreads such holes too far, and so can a hybrid on the same symmetric structure. A real crystal would probably trap them, on single anions or in bonds between two, and not be a magnetic metal."]}, "run_times": {"this_property": ["r²SCAN single point with electric field gradients, 2 runs (12 atoms, spin-polarised): 60 s (1,024 k-points) and 66 s (600 k-points) on 16 vCPUs (Intel Xeon)."]}}